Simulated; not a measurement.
{"formula": "SrCrO4", "space_group": "P2_1/c", "property": "the band gap in LAK, TASK, mTASK or HLE17, semilocal stand-ins for a hybrid", "method": {"name": "a meta-GGA made for gaps, starting from the crystal as relaxed in r²SCAN", "program": "VASP 6.6.1", "settings": {"functional": "HLE17"}, "run_in": "HLE17", "in_general": "Each meta-GGA is self-consistent on the ground state's structure and magnetic order, without spin–orbit coupling. Against measured gaps, our mean signed errors for s–p semiconductors and for insulators over 4.5 eV were: TASK +0.1 and −0.5 eV, mTASK +0.4 and +0.5, LAK −0.2 and −2.4, HLE17 −0.3 and −1.7, and r²SCAN −0.6 and −2.5. All were low for oxides with empty d shells, and TASK averaged −0.7 in oxides and fluorides. VASP gives the levels, and our own scripts find the band edges. Any check in GPAW calls Libxc through a wrapper of our own for LAK and HLE17, and makes some of its PAW files afresh.", "caveats": ["HLE17's authors scaled its exchange and correlation empirically, partly to match semiconductors' measured band gaps, and this crystal may have been among those used."]}, "structure": {"cell": {"a": 6.734, "b": 7.392, "c": 8.595, "beta": 126.57}, "sites": [["Sr", "4e", 0.1709, 0.1578, 0.2731], ["Cr", "4e", 0.3119, 0.6652, 0.1971], ["O", "4e", 0.1199, 0.6618, 0.6197], ["O", "4e", 0.2003, 0.5046, 0.2568], ["O", "4e", 0.33, 0.6019, 0.0238], ["O", "4e", 0.4071, 0.2202, 0.1217]], "relaxed_in": "r²SCAN", "starting_structure": "a measured one from the Crystallography Open Database"}, "values": {"band_gap_in_HLE17_in_eV": 2.83, "excess_of_the_least_direct_gap_over_the_band_gap_in_HLE17_in_eV": 0.02}, "notes_on_the_results": {"notes": ["Band gap in HLE17, by VASP, on the structure that r²SCAN gave: 2.83 eV, indirect, from the zone-boundary point k = (0.5, 0, 0) to a point near k = (0.13, 0.11, 0.13). The least direct gap is 2.85 eV, at a point near k = (0.39, 0, 0.17). Here k is in the reciprocal axes of the conventional cell.", "Band gap in r²SCAN itself, by our DFT code in the ground state: 3.12 eV, indirect, from the zone-boundary point k = (0.5, 0, 0) to a point near k = (0.1, 0.17, 0.13)."]}, "run_times": {"this_calculation": ["VASP, HLE17 ground state and band-edge search (24 atoms, 36 k-points): 27 min on 16 vCPUs (AMD EPYC)."]}}